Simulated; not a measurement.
{"formula": "CaCeCu2Si2", "space_group": "P-3m1", "property": "band gap", "method": {"name": "HSE06, without phonons or spin–orbit coupling", "program": "dft", "known_error": "In our tests HSE06 closed several narrow gaps, of up to 0.3 eV, and an optical one of 0.75 eV. A zero can also be false where the real crystal has a lower symmetry."}, "notes": ["The remaining notes are on the crystal's structure and ground state.", "r²SCAN leaves the 4f electron of trivalent Ce at the Fermi level, which can make an insulator a metal. A partly filled 4f shell has several states in r²SCAN, and a calculation can end in one that is up to 0.1 eV per atom above the lowest."], "values": {"band_gap_eV": 0.0}, "structure": {"cell": {"a": 4.157, "c": 7.834}, "sites": [["Ca", "1a", 0, 0, 0], ["Ce", "1b", 0, 0, 0.5], ["Cu", "2d", "1/3", "2/3", 0.2524], ["Si", "2d", "1/3", "2/3", 0.7348]], "relaxed_in": "r²SCAN", "starting_structure": "a calculated one from the Alexandria database"}, "ground_state": {"method": "r²SCAN", "program": "dft", "energy_above_hull_meV_per_atom": 0, "band_gap_eV": 0.0, "magnetic_order": "none"}, "notes_on_the_results": {"notes": ["The valence and conduction bands overlap, by at least 0.26 eV."]}, "run_times": {"this_property": ["HSE06 single point with band energies (6 atoms, 196 k-points, bands at 6 k-points): 94 s on 16 vCPUs (Intel Xeon)."]}}